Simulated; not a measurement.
{"formula": "GdBiCr2O8", "space_group": "Imm2", "property": "effective masses", "method": {"name": "r²SCAN+U without spin–orbit coupling or phonons, as the bare bands' conductivity masses, averaged over each edge's carriers at 300 K", "program": "The DFT code and BoltzTraP2 26.3.1"}, "notes": ["A carrier's mass is the harmonic mean over directions.", "The distance to the next band is the least at one k-point, among the states within 0.1 eV of the edge.", "A density-of-states mass is that of one band with both spins which would hold as many carriers.", "Spin–orbit coupling on its heavy atoms can change the masses markedly.", "The moments are held in their order, which a real crystal may have lost at 300 K. Another order, even of nearly the same energy, can halve or double a heavy mass.", "These masses can depend strongly on the U, and with the same U two codes differed by a quarter in one of our tests. Real carriers in such a crystal may hop as small polarons, which are left out.", "Coordinates of k are in the reciprocal axes of the conventional cell.", "The remaining notes are on the crystal's structure and ground state.", "In our tests on oxides, the gap in r²SCAN with a U missed measured ones by 0.5 eV on average, and was about as often too wide as too narrow.", "r²SCAN+U can choose the wrong magnetic order, or give one to a crystal that really has none.", "With a U, an order of the d orbitals can distort a crystal far more than it really does."], "caution": "Some of these results are doubtful; see the notes after them.", "values": {"electron_mass_mₑ": 2.9, "electron_masses_by_direction_mₑ": {"along c": 1.8, "along a": 3.4, "along b": 4.9}, "electron_density_of_states_mass_mₑ": 4.0, "effective_density_of_conduction_states_at_300_K_per_cm3": 2e+20, "conduction_bottom_at": "zone-boundary point k = (0.5, 0.5, 0)", "distance_to_the_next_conduction_band_of_its_spin_eV": 0.15, "distance_to_the_conduction_bottom_of_the_other_spin_eV": 0.84, "hole_mass_mₑ": 3.5, "hole_masses_by_direction_mₑ": {"along a": 3.0, "along b": 3.3, "along c": 4.5}, "hole_density_of_states_mass_mₑ": 2.2, "effective_density_of_valence_states_at_300_K_per_cm3": 8.3e+19, "valence_top_at": "zone-boundary point k = (0, 1, 0)", "distance_to_the_next_valence_band_of_its_spin_eV": 0.03, "distance_to_the_valence_top_of_the_other_spin_eV": 1.78}, "structure": {"cell": {"a": 7.204, "b": 7.267, "c": 6.393}, "sites": [["Gd", "2a", 0, 0, 0], ["Bi", "2b", 0, 0.5, 0.2733], ["Cr", "2a", 0, 0, 0.5002], ["Cr", "2b", 0, 0.5, 0.7585], ["O", "4c", 0.1776, 0, 0.6732], ["O", "4c", 0.3221, 0, 0.0738], ["O", "4d", 0, 0.1775, 0.3252], ["O", "4d", 0, 0.3131, 0.9075]], "relaxed_in": "r²SCAN+U (U = 1 eV on Cr)", "starting_structure": "a calculated one, made by putting other elements into a structure from the Materials Project or the Crystallography Open Database and relaxing it with the learned potential PET-OMat"}, "ground_state": {"method": "r²SCAN+U", "program": "dft", "energy_above_hull_meV_per_atom": 44, "magnetic_order": "ferrimagnetic"}, "notes_on_the_results": {"notes": ["The gap of these bands, 0.31 eV, is well under HSE06's, 1.90, but HSE06 can overstate the gaps of such compounds, so either may be the nearer.", "The real crystal may be a metal, without these band edges.", "The remaining notes are on the crystal's structure and ground state.", "The crystal's relaxation began in space group I-4m2 with 12 atoms in the primitive cell, and didn't keep that symmetry."], "on_the_method": {"known_error": "We have no test on magnets or on bands as narrow as its holes', whose masses depend strongly on the functional and the U, and whose real carriers often hop as small polarons."}}, "run_times": {"this_property": ["r²SCAN+U single point with band energies, 5 runs (12 atoms, 6×6×6 k-mesh, spin-polarised): from 21 s (bands at 100 k-points) to 75 s (bands at 320 k-points) on 16 vCPUs, summing to 4.6 min.", "BoltzTraP2, band interpolation and Boltzmann transport (12 atoms, 4 bands, 615 irreducible k-points): 11 s on 4 vCPUs (AMD EPYC).", "Together these used 75 vCPU-minutes."]}}